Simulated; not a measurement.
{"formula": "Cs2RbUS4", "space_group": "P2/m", "property": "refractive index and optical absorption", "method": {"name": "r²SCAN+rVV10 by independent particles, moved to HSE06's gap, without excitons, local fields, phonons or spin–orbit coupling", "program": "dft", "known_error": "We have no test on magnets, and in our tests on 54 other crystals with direct gaps over 1.2 eV, it missed the refractive index measured below the gap by 3% on average."}, "notes": ["In a magnet one shift for all transitions is crude, and those within an ion's own shell, which colour many such crystals, are missing. With uranium, spin–orbit coupling could lower the edge by anything from almost nothing to about 1.2 eV, and no value from this spectrum is corrected for that. If p, d or f levels of uranium form a band edge, spin–orbit coupling mixes them, which can brighten a weak or forbidden transition, though not one that parity forbids, and can shrink the spread between polarisations. r²SCAN+rVV10 misplaces the f levels of uranium, so the transitions from or to them are unreliable.", "Spin–orbit coupling, which is left out, splits a partly filled f shell, and may change the gap and this spectrum markedly.", "The onsets share the error of HSE06's gap. We have no test on such magnets, and in our tests on four magnetic dioxides of actinides HSE06 missed the measured gap by 0.3 eV on average.", "The remaining notes are on the crystal's structure and ground state.", "A partly filled 5f shell has several states in r²SCAN, and a calculation can end in one that is up to 0.1 eV per atom above the lowest, with another gap and another ranking of the magnetic orders.", "The ground state's moments on uranium are the spins alone, without the orbital moments that spin–orbit coupling brings. The real moments on uranium, and their order, may be quite different, or they may vanish.", "r²SCAN puts the filled 5f levels of uranium too high and the empty ones too low, so the real gap may be much wider than r²SCAN's.", "With spin–orbit coupling a gap in r²SCAN+rVV10 is usually too narrow, so it needn't be nearer the real one than the gap without.", "r²SCAN+rVV10 can choose the wrong magnetic order, or give one to a crystal that really has none."], "structure": {"cell": {"a": 7.917, "b": 4.225, "c": 8.293, "beta": 108.12}, "sites": [["Cs", "1a", 0, 0, 0], ["Cs", "1e", 0.5, 0.5, 0], ["Rb", "1f", 0, 0.5, 0.5], ["U", "1g", 0.5, 0, 0.5], ["S", "2m", 0.3016, 0, 0.6855], ["S", "2n", 0.311, 0.5, 0.3171]], "relaxed_in": "r²SCAN+rVV10", "starting_structure": "a calculated one from the Alexandria database"}, "values": {"refractive_index_at_long_wavelengths": 2.1, "electronic_permittivity": 4.41, "refractive_index_at_589_nm": 2.24, "refractive_index_at_589_nm_by_polarisation": {"at 51° from a": 2.08, "along b": 2.27, "at 32° from c": 2.35}, "birefringence_at_long_wavelengths": 0.203, "birefringence_at_589_nm": 0.274, "abbe_number": null, "onset_of_direct_absorption_at_1_per_μm_eV": 2.54, "onset_above_band_gap_eV": 0.32, "onset_of_direct_absorption_at_10_per_μm_eV": 3.18, "direct_absorption_at_589_nm_per_μm": 0, "efficiency_of_an_ideal_solar_cell_0.5_μm_thick_by_direct_absorption_percent": 9.4}, "ground_state": {"method": "r²SCAN+rVV10", "program": "dft", "energy_above_hull_meV_per_atom": 33, "magnetic_order": "antiferromagnetic"}, "notes_on_the_results": {"notes": ["Every transition is moved up by 1.08 eV, which makes the least direct gap 2.22 eV, as in HSE06. That is also its band gap.", "The transition across r²SCAN+rVV10's least direct gap is forbidden or nearly so: its Kane energy 2|p|²/m is under 0.01 eV. The first transition at that point whose mean Kane energy is 1 eV or more lies 3.05 eV higher.", "Direct absorption that is under 1 per μm, but can still matter in a thick piece, begins at the least direct gap of 2.22 eV.", "Some polarisation reaches 1 per μm at 2.47 eV, and at 3.06 eV all of them do, a spread of 0.59 eV. The first polarisation lies at 32° from c and the last at 43° from c, 75° apart.", "Up to 9 eV, the mean ε₂, smoothed by 0.1 eV, has peaks of 3.1 at 3.8 eV, 6.0 at 5.2 eV and 4.2 at 6.1 eV.", "The mean index rises by 0.1670 from 656 to 486 nm, for an Abbe number of 7.4, which doesn't count, since the crystal absorbs at or near those wavelengths.", "Sunlight (AM1.5G) offers 10.2 mA/cm² above the band gap of 2.22 eV, of which a film 500 nm thick on a mirror, with no reflection at its front, absorbs 5.3. With only the radiative loss of a perfect absorber with that gap, a film's efficiency would be 9.4%."]}, "run_times": {"this_property": ["HSE06 single point with band energies (16 atoms, 16 k-points, bands at 4 k-points, spin-polarised): 7.5 min on 16 vCPUs (Intel Xeon).", "HSE06 single point with band energies (16 atoms, 16 k-points, bands at 4 k-points, spin-polarised): 5.4 min on 32 vCPUs (Intel Xeon).", "PBEsol+U single point, 2 runs (16 atoms, 6 k-points, spin-polarised): 17 to 24 s each on 4 vCPUs (Intel Xeon).", "PBEsol+U search for the lowest filling of the orbitals (16 atoms, 6 k-points, spin-polarised, light settings): 3.4 min on 4 vCPUs (Intel Xeon).", "r²SCAN+rVV10 single point with independent-particle optics, 2 runs (16 atoms, 80 k-points, spin-polarised): 49 s (1 k-point for the optics, 51 empty bands) and 17 min (115 empty bands, k·p interpolation between the k-points) on 16 vCPUs (Intel Xeon).", "Together these used 9.9 vCPU-hours."]}}